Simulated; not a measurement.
{"material": "amorphous SiO₂/largely crystalline HfO₂ with an oxide layer of 75% Sr and 25% Eu", "family": "dipole layers between amorphous silica and largely crystalline hafnia", "design": {"dopant": "Eu", "codopant": "Sr", "share": 75}, "added_cations_1e14_per_cm2": {"Eu": 1.81, "Sr": 5.44}, "method": "Learned potentials made this structure. NEP89 quenched the two films, and PET-MAD relaxed them, and then, with every mass set to 25 u, melted the middle of the stack at 5000 K, held it at 3200 K for 4.5 ps, cooled it to 1400 K in 9 ps and then to 100 K, and relaxed it. r²SCAN in VASP at 420 eV (PAW, Γ point, dipole correction) then relaxed it for up to 12 steps, towards 0.12 eV/Å. Atoms tagged 0 stayed where the potentials put them, and those tagged 2 moved as one body. A threshold shift is the vacuum step of a blank, which is the same stack with a layer of HfO₂, less this stack's. The learned potential is poor for open 4f shells, so it melted Y in place of Eu, and only the DFT relaxation tells the two apart. There Eu is trivalent, with its 4f electrons held in the core, so their levels are left out of the gap. Our DFT code has no PAW file of Eu, Gd or Yb with 4f in the core, so VASP calculated these cells. The undoped ones are our DFT code's.", "check_against_measurements": "This method missed its check: for six elements, differences between mean shifts were 0.32 V off, where 0.25 was allowed and predicting no change gives 0.44. That supports a large change's direction, and not its size. The other quantities are unchecked. No measured shift was compared for Eu. Measured with Sr alone, in other stacks: the most negative of five caps of unknown dose (Kirsch et al., Applied Physics Letters, 2008), whose shifts were 0.25 to 0.6 V in size (Sivasubramani et al., VLSI Symposium 2007).", "limits": "There is no silicon channel, gate metal or fixed charge, and the layer was put at the interface by hand. The potentials have no explicit long-range electrostatics. PET-MAD's energies favour large dipoles more than r²SCAN's do, so it probably exaggerates differences between layers. The slab's free faces can set its gap. The melt's height is fixed by an assumed volume for each oxide, which the added thickness mostly repeats.", "note": "This is one small glass. Its step scatters from glass to glass by 0.6 to 1.2 V, depending on the layer, so only the mean of many is a prediction. A state's shares are of its weight inside VASP's PAW spheres, and another division would give other shares.", "zero_of_the_shifts": "The blank only adds HfO₂ to HfO₂, which should shift nothing, yet its vacuum step lies 0.26 ± 0.05 V from that of the stack with no layer, for an unknown cause. So the zero of these shifts is unsure by about that much, and those from the blank were mostly more negative than the measured ones.", "threshold_shift_of_all_cells_V": {"mean": -1.008, "standard_error": 0.083, "cells": 128, "mean_from_the_stack_with_no_layer": -0.743}, "r2SCAN": {"vacuum_step_hafnia_less_silica_eV": 0.583, "slab_gap_eV": 3.49, "highest_filled_state_shares": {"O": 0.94, "Si": 0.0, "Hf": 0.05, "Eu": 0.0, "Sr": 0.0}, "lowest_empty_state_shares": {"O": 0.56, "Si": 0.37, "Hf": 0.01, "Eu": 0.04, "Sr": 0.02}, "threshold_shift_V": -1.61, "largest_force_left_eV_per_angstrom": 1.395, "dopants": {"Eu": {"effective_coordination_number": 6.14, "oxygen_bond_angstrom": 2.369, "share_of_its_oxygens_on_Si": 0.29, "share_of_its_oxygens_on_Hf": 0.79}, "Sr": {"effective_coordination_number": 5.62, "oxygen_bond_angstrom": 2.555, "share_of_its_oxygens_on_Si": 0.21, "share_of_its_oxygens_on_Hf": 0.83}}, "Si_O_Si_bridges": 46, "oxygens_on_one_Si": 4, "O_O_bonds": 0}, "structure_from_the_learned_potentials": {"cell_angstrom": [10.5, 10.5, 29.0], "elements": "O Si O Si O O O O O O Si O Si O O O O Si O Si O O O Si O O Si O O O O Si Si Si O O Si O Si O O O O O O O Si Si Si O Si O Si Si O Si O O O O Si O Si Si O O O O O O Si O O Hf O O O O O O O Hf O O Hf O O Hf Hf Hf Hf O O O O O Hf O O O O O Hf O Hf Hf Hf O Hf O Hf Hf O O O Hf O Hf Hf O O O O Hf O O O O O O Hf O O Hf O O Hf O O Hf Hf O O O O Eu O Sr Sr Sr O O O O Sr O Eu Sr Sr O O", "tags": "10001100010110110101101110011001111100011100111000100111100001000000010011211212221112221112221121211221212112211211211221221222211222112112221111111111111111111", "positions_angstrom": [[0.462, 4.403, 12.141], [8.499, 0.38, 6.362], [6.005, 5.307, 7.954], [9.253, 5.872, 6.897], [6.751, 9.744, 11.706], [6.968, 3.784, 9.885], [2.183, 1.842, 8.143], [8.112, 10.235, 7.805], [0.698, 2.908, 6.222], [6.11, 9.022, 9.217], [9.8, 2.844, 7.07], [9.644, 5.922, 10.538], [0.973, 1.671, 9.225], [5.594, 0.103, 7.336], [2.931, 3.545, 12.126], [7.115, 2.04, 11.96], [1.512, 9.627, 7.812], [6.397, 8.488, 10.696], [10.091, 1.973, 8.406], [9.07, 7.222, 9.775], [4.396, 3.844, 9.751], [7.318, 10.379, 5.35], [6.853, 0.931, 9.722], [4.068, 4.326, 11.26], [6.474, 6.988, 15.408], [7.854, 5.862, 6.065], [1.434, 7.113, 6.048], [9.05, 0.325, 11.221], [2.896, 8.184, 9.761], [1.994, 0.681, 5.782], [9.397, 4.352, 7.436], [1.817, 8.943, 13.316], [10.37, 9.894, 10.975], [1.342, 3.032, 11.905], [1.308, 8.015, 14.556], [5.042, 7.876, 11.368], [5.011, 2.874, 6.147], [5.503, 6.865, 5.847], [4.252, 7.87, 5.855], [7.592, 7.42, 10.506], [2.964, 9.954, 13.718], [0.562, 9.471, 12.375], [9.069, 6.907, 8.161], [4.816, 9.271, 5.139], [2.536, 7.753, 12.335], [3.533, 5.833, 11.058], [6.985, 3.592, 11.493], [2.5, 8.381, 8.203], [2.096, 2.129, 6.538], [8.59, 2.023, 6.34], [3.477, 7.443, 11.072], [5.71, 4.23, 5.566], [5.738, 3.947, 8.831], [9.58, 5.314, 12.047], [8.18, 4.431, 12.185], [7.478, 0.647, 11.207], [9.809, 6.339, 13.233], [1.685, 7.072, 7.667], [0.053, 6.23, 5.929], [9.991, 10.393, 6.056], [1.025, 9.971, 6.281], [5.526, 4.189, 12.08], [6.66, 10.376, 8.518], [6.28, 5.552, 6.353], [3.852, 8.416, 7.322], [5.303, 1.534, 5.265], [3.381, 3.003, 6.113], [5.571, 2.79, 7.692], [1.128, 8.597, 5.453], [9.925, 8.563, 10.122], [5.718, 0.02, 5.713], [2.946, 6.941, 5.362], [0.788, 3.636, 14.732], [2.661, 7.266, 16.291], [6.375, 9.367, 22.041], [6.466, 5.092, 17.786], [1.472, 10.402, 20.029], [6.373, 4.12, 22.042], [8.051, 5.271, 20.25], [8.126, 3.794, 23.853], [8.125, 9.046, 23.854], [4.623, 5.235, 22.336], [1.328, 2.57, 19.504], [9.778, 0.199, 18.306], [8.114, 9.33, 18.382], [9.874, 9.369, 22.038], [1.132, 1.352, 23.801], [8.124, 10.483, 22.328], [9.774, 6.102, 19.605], [10.476, 1.701, 14.734], [8.106, 3.783, 17.064], [9.877, 1.394, 21.847], [4.626, 1.352, 23.8], [2.871, 4.122, 22.043], [9.794, 4.611, 18.217], [4.747, 5.416, 20.264], [4.626, 10.482, 22.329], [1.04, 0.44, 15.838], [1.122, 3.792, 23.861], [5.693, 0.247, 14.844], [4.581, 0.044, 20.196], [6.374, 6.645, 21.851], [2.874, 7.898, 23.433], [6.789, 2.665, 16.072], [2.874, 2.645, 23.428], [0.739, 4.034, 16.693], [9.875, 2.648, 23.429], [8.71, 1.004, 14.423], [7.266, 0.673, 15.796], [1.12, 9.045, 23.855], [1.124, 5.233, 22.336], [5.616, 7.125, 17.177], [3.764, 6.408, 17.764], [2.877, 1.398, 21.841], [9.337, 7.721, 18.594], [1.112, 10.184, 17.75], [4.62, 3.792, 23.857], [6.288, 4.394, 19.651], [6.244, 1.151, 19.61], [9.877, 4.117, 22.042], [8.117, 1.355, 23.798], [2.922, 0.527, 17.899], [1.13, 6.605, 23.805], [1.123, 10.485, 22.328], [7.613, 2.766, 19.182], [2.879, 6.648, 21.848], [2.873, 9.373, 22.046], [9.874, 6.644, 21.851], [8.126, 6.604, 23.806], [8.391, 4.955, 15.62], [2.872, 1.34, 19.708], [6.372, 1.395, 21.842], [4.626, 9.042, 23.854], [6.375, 7.896, 23.433], [3.441, 6.131, 14.738], [7.97, 0.111, 20.175], [9.875, 7.9, 23.43], [0.975, 5.953, 16.125], [6.428, 8.187, 18.569], [6.372, 2.647, 23.426], [8.126, 5.234, 22.333], [4.624, 6.602, 23.81], [1.657, 8.332, 17.744], [4.861, 2.714, 19.515], [4.284, 8.462, 16.299], [9.745, 1.902, 19.642], [6.683, 0.428, 17.84], [2.897, 4.525, 19.125], [6.094, 4.748, 14.711], [5.096, 8.634, 14.045], [0.879, 1.841, 12.84], [0.866, 0.284, 10.056], [9.739, 2.538, 16.595], [1.234, 2.814, 10.319], [3.522, 1.029, 15.632], [1.078, 5.628, 20.207], [1.47, 5.687, 13.933], [9.142, 7.242, 15.504], [3.373, 8.104, 19.787], [8.178, 9.371, 16.392], [2.487, 3.393, 17.019]]}, "structure_after_r2SCAN": {"cell_angstrom": [10.5, 10.5, 29.0], "elements": "O Si O Si O O O O O O Si O Si O O O O Si O Si O O O Si O O Si O O O O Si Si Si O O Si O Si O O O O O O O Si Si Si O Si O Si Si O Si O O O O Si O Si Si O O O O O O Si O O Hf O O O O O O O Hf O O Hf O O Hf Hf Hf Hf O O O O O Hf O O O O O Hf O Hf Hf Hf O Hf O Hf Hf O O O Hf O Hf Hf O O O O Hf O O O O O O Hf O O Hf O O Hf O O Hf Hf O O O O Eu O Sr Sr Sr O O O O Sr O Eu Sr Sr O O", "tags": "10001100010110110101101110011001111100011100111000100111100001000000010011211212221112221112221121211221212112211211211221221222211222112112221111111111111111111", "positions_angstrom": [[0.522, 4.523, 12.192], [8.499, 0.38, 6.362], [6.005, 5.307, 7.954], [9.253, 5.872, 6.897], [6.795, 9.834, 11.66], [6.976, 3.829, 9.874], [2.183, 1.842, 8.143], [8.112, 10.235, 7.805], [0.698, 2.908, 6.222], [6.151, 9.014, 9.204], [9.8, 2.844, 7.07], [9.749, 5.98, 10.48], [0.979, 1.723, 9.245], [5.594, 0.103, 7.336], [2.983, 3.596, 12.098], [7.161, 2.142, 11.903], [1.512, 9.627, 7.812], [6.444, 8.523, 10.699], [10.091, 1.973, 8.406], [9.112, 7.265, 9.763], [4.394, 3.942, 9.744], [7.318, 10.379, 5.35], [6.801, 0.988, 9.674], [4.109, 4.42, 11.267], [6.563, 7.734, 14.967], [7.854, 5.862, 6.065], [1.434, 7.113, 6.048], [9.058, 0.436, 11.082], [2.93, 8.193, 9.74], [1.994, 0.681, 5.782], [9.397, 4.352, 7.436], [1.794, 9.181, 13.231], [10.356, 9.966, 10.912], [1.375, 3.151, 11.932], [1.292, 8.342, 14.545], [5.066, 7.965, 11.354], [5.011, 2.874, 6.147], [5.503, 6.865, 5.847], [4.252, 7.87, 5.855], [7.645, 7.458, 10.532], [2.9, 10.258, 13.539], [0.47, 9.578, 12.34], [9.069, 6.907, 8.161], [4.816, 9.271, 5.139], [2.504, 7.962, 12.285], [3.513, 5.919, 11.137], [7.041, 3.716, 11.502], [2.5, 8.381, 8.203], [2.096, 2.129, 6.538], [8.59, 2.023, 6.34], [3.492, 7.529, 11.104], [5.71, 4.23, 5.566], [5.738, 3.947, 8.831], [9.67, 5.461, 12.027], [8.272, 4.564, 12.11], [7.495, 0.76, 11.141], [9.937, 6.609, 13.086], [1.685, 7.072, 7.667], [0.053, 6.23, 5.929], [9.991, 10.393, 6.056], [1.025, 9.971, 6.281], [5.578, 4.326, 12.056], [6.66, 10.376, 8.518], [6.28, 5.552, 6.353], [3.852, 8.416, 7.322], [5.303, 1.534, 5.265], [3.381, 3.003, 6.113], [5.571, 2.79, 7.692], [1.128, 8.597, 5.453], [9.929, 8.639, 10.045], [5.718, 0.02, 5.713], [2.946, 6.941, 5.362], [1.212, 3.896, 14.896], [2.846, 7.926, 16.135], [6.378, 10.477, 21.632], [6.664, 6.028, 17.367], [1.268, 11.682, 19.687], [6.376, 5.23, 21.634], [8.053, 6.295, 19.854], [8.129, 4.904, 23.444], [8.128, 10.155, 23.445], [4.626, 6.344, 21.927], [1.33, 3.676, 18.874], [9.742, 0.825, 17.932], [8.083, 10.163, 18.105], [9.877, 10.478, 21.629], [1.134, 2.462, 23.392], [8.126, 11.593, 21.919], [9.812, 6.978, 19.189], [10.56, 2.139, 14.837], [8.272, 4.613, 16.747], [9.88, 2.503, 21.438], [4.628, 2.462, 23.391], [2.874, 5.231, 21.634], [9.858, 5.419, 17.912], [4.871, 6.519, 19.871], [4.628, 11.592, 21.92], [1.081, 0.839, 15.856], [1.125, 4.902, 23.452], [5.667, 1.064, 14.473], [4.596, 1.162, 19.807], [6.377, 7.754, 21.442], [2.876, 9.008, 23.024], [6.946, 3.415, 15.825], [2.876, 3.755, 23.019], [1.177, 4.34, 16.9], [9.877, 3.757, 23.02], [8.788, 1.56, 14.383], [7.173, 1.42, 15.548], [1.123, 10.155, 23.446], [1.127, 6.342, 21.926], [5.862, 8.049, 16.785], [4.175, 7.135, 17.377], [2.88, 2.508, 21.432], [9.381, 8.586, 18.147], [1.148, 10.67, 17.796], [4.623, 4.902, 23.448], [6.348, 5.398, 19.248], [6.283, 2.199, 19.274], [9.88, 5.227, 21.633], [8.12, 2.465, 23.389], [2.946, 1.013, 17.768], [1.133, 7.714, 23.396], [1.126, 11.594, 21.919], [7.593, 3.742, 18.815], [2.882, 7.758, 21.44], [2.876, 10.482, 21.637], [9.877, 7.754, 21.442], [8.129, 7.714, 23.397], [8.473, 5.68, 15.243], [2.955, 2.434, 19.152], [6.375, 2.504, 21.433], [4.628, 10.151, 23.445], [6.378, 9.006, 23.024], [3.628, 6.725, 14.57], [7.956, 1.087, 19.8], [9.877, 9.01, 23.021], [1.552, 6.218, 16.33], [6.447, 8.966, 18.429], [6.375, 3.756, 23.017], [8.129, 6.344, 21.924], [4.627, 7.711, 23.401], [1.857, 8.867, 17.659], [4.856, 3.762, 19.192], [4.385, 9.26, 16.015], [9.778, 2.688, 19.186], [6.653, 1.259, 17.571], [2.971, 5.694, 18.928], [5.884, 5.423, 14.717], [5.185, 9.355, 13.746], [0.906, 2.026, 12.935], [0.917, 0.321, 10.036], [9.875, 3.191, 16.597], [1.202, 2.868, 10.346], [3.501, 1.508, 15.478], [1.067, 6.567, 19.855], [1.599, 5.969, 14.014], [9.081, 7.967, 15.145], [4.186, 9.049, 19.525], [7.805, 9.971, 16.139], [2.962, 3.585, 17.065]]}, "run_times": ["melt and quench of 2 cells with the learned potential PET-MAD, 64 runs (161 atoms): 1,931 to 5,747 s each on 4 vCPUs (AMD EPYC, Intel Xeon).", "r²SCAN relaxation in VASP, 128 runs (161 atoms): 1,063 to 5,224 s each on 16 vCPUs (AMD EPYC, Intel Xeon).", "HSE06 single point in VASP, 4 runs (161 atoms): 1,303 to 2,457 s each on 16 vCPUs (AMD EPYC, Intel Xeon)."]}